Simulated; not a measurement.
{"formula": "Y2MoO3(SeO3)3", "space_group": "P-1", "property": "point defect", "of": {"defect": "Y on Mo's site"}, "method": {"name": "DD-RSH-CAM supercell at one k-point, with the atoms held where r²SCAN left them after a search in PBEsol, and corrected for its size", "program": "VASP 6.6.1, with our DFT code for the band gap and the permittivities, and pydefect 0.10.1 for the correction"}, "notes": ["Charges from +3 to −3 were calculated, in a supercell of 108 atoms whose images lie 9.9 Å apart. There, at one mean-value k-point, away from Γ, VASP relaxed 26 defect structures with PBEsol, and then, with r²SCAN, the best at each charge that the defect held. A relaxation stops, often at its first step in the second functional, once it is predicted to gain under 4 meV more in the first or 8 meV in the second, and that gain is counted. One that runs out of steps may have up to 50 meV left. The size correction (after Kumagai and Oba) uses a static permittivity of 9.2 to 13.0 by axis.", "This Y has no valence electron left to give once the defect's charge is −3, so at −1 the further holes are on the host's atoms. Only the nearest neighbours are listed, so longer bonds may be left out.", "The remaining notes are on the crystal's structure and ground state.", "In a wide-gap oxide of Ti, V, Nb, Ta, Mo or W, the gap in r²SCAN is typically 0 to 15% below the measured edge of absorption, by our tests."], "caution": "Some of these results are doubtful; see the notes after them.", "structure": {"cell": {"a": 6.513, "b": 7.086, "c": 10.783, "alpha": 84.84, "beta": 73.19, "gamma": 86.46}, "sites": [["Y", "2i", 0.2027, 0.1825, 0.1686], ["Y", "2i", 0.2676, 0.3608, 0.4909], ["Mo", "2i", 0.2782, 0.1077, 0.7946], ["Se", "2i", 0.2026, 0.6604, 0.2167], ["Se", "2i", 0.2123, 0.8599, 0.5064], ["Se", "2i", 0.3424, 0.6368, 0.8578], ["O", "2i", 0.0402, 0.1916, 0.393], ["O", "2i", 0.0593, 0.8723, 0.1959], ["O", "2i", 0.0816, 0.6001, 0.3816], ["O", "2i", 0.1, 0.4996, 0.149], ["O", "2i", 0.1775, 0.8287, 0.8208], ["O", "2i", 0.2133, 0.1665, 0.9549], ["O", "2i", 0.2817, 0.0381, 0.5831], ["O", "2i", 0.3062, 0.3255, 0.7011], ["O", "2i", 0.3585, 0.662, 0.5403], ["O", "2i", 0.4269, 0.3453, 0.2706], ["O", "2i", 0.4499, 0.7282, 0.9617], ["O", "2i", 0.4533, 0.9752, 0.2323]], "relaxed_in": "r²SCAN", "starting_structure": "a measured one from the Crystallography Open Database"}, "values": {"host_band_gap_eV": 5.37, "stable_charges": [2, -1, -3], "transition_levels": [{"charges": "+2/-1", "above_valence_band_eV": 2.66, "below_conduction_band_eV": 2.71}, {"charges": "-1/-3", "above_valence_band_eV": 4.1, "below_conduction_band_eV": 1.27}]}, "ground_state": {"method": "r²SCAN", "program": "our DFT code", "energy_above_hull_meV_per_atom": 0, "magnetic_order": "none"}, "notes_on_the_results": {"notes": ["VASP then ran DD-RSH-CAM on eight of the defect's structures and on the perfect cell, with the atoms held. Those are the states that were stable in r²SCAN or might become so, and the hybrid hasn't tested any other charge. The valence-band top is the perfect cell's highest level, moved by r²SCAN's step from its k-point to the true top, and the gap of 5.4 eV is DD-RSH-CAM's by our DFT code. DD-RSH-CAM's share of exact exchange falls from 100% at short range to 25% at long range, which is the inverse of the crystal's electronic permittivity, and is half way between at 0.3 Å. Where a band edge is made of d levels whose shell isn't full, DD-RSH-CAM's gap can be far too wide: by 1 to 3 eV in the monoxides from MnO to NiO (Liu et al., 2020, J. Phys.: Condens. Matter 32, 015502). In our tests it is 0.7 eV too wide in TiO₂, whose shell is empty, and in LiCoO₂, whose cobalt has no moment, it is 6.5 eV where HSE06 gives 4.2.", "As the Fermi level rises through the gap, the defect's charge goes from +2 to −1, then −3. (+2/−1) lies 2.66 eV above the valence-band top and 2.71 eV below the conduction-band bottom. It takes more than one electron at once (negative U), and there the charge +1 lies 1.00 eV higher and 0 lies 0.71 eV higher. (−1/−3) lies 4.10 eV above the valence-band top and 1.27 eV below the conduction-band bottom. It takes more than one electron at once (negative U), and there the charge −2 lies 0.16 eV higher.", "Counting from the valence-band top, the study from r²SCAN's energies, in HSE06's gap of 4.2 eV, has (+2/−1) at 1.61 eV; (−1/−3) at 2.85 eV. That puts (+2/−1) 2.57 eV and (−1/−3) 1.33 eV below HSE06's conduction-band bottom.", "At a charge of −3, it has 5 O at 2.05 to 2.39 Å, where Mo had 5 O at 1.74 to 2.17 Å. At a charge of −1, it has 5 O at 2.03 to 2.48 Å, where Mo had 6 O at 1.74 to 2.37 Å (of which 1 O is now 2.50 Å away), and one O atom has moved 1.3 Å away from the defect's site. At a charge of +2, with one unpaired electron and 93% of the atoms' spin on two O, it has 7 O at 2.19 to 2.53 Å, where Mo had 6 O at 1.74 to 2.37 Å, and lies 0.3 Å off the site, and one O atom has moved 2.5 Å off its site, and two O have formed a bond of 1.36 Å.", "At a charge of +3, DD-RSH-CAM leaves a force of 2.9 eV/Å, net of any in the perfect cell, on an atom of a localised state that misses being stable by 0.18 eV, so that state might gain up to some tenths of an eV by relaxing.", "At a charge of −3 at least one starting structure didn't settle, or rearranged the whole cell, and is left out."], "on_the_method": {"known_error": "This sort of defect wasn't checked systematically, but donors' levels deeper than 0.1 eV were 0.4 eV from measured ones on average, and anion vacancies' 0.2 eV."}}, "run_times": {"this_property": ["Our DFT code, r²SCAN DFPT permittivity and Born charges with their ground state (36 atoms, 24 k-points, further k-points of its own for the field's response): 55 s on 16 vCPUs (Intel Xeon).", "Our DFT code, RPA@r²SCAN dielectric matrix at one q-point with its ground state (36 atoms, 2 k-points, 1,978 empty bands, 150 eV screening cutoff): 2.6 min on 16 vCPUs (Intel Xeon).", "Our DFT code, DD-RSH-CAM single point (36 atoms, 12 k-points): 5.1 min on 16 vCPUs (Intel Xeon).", "Our DFT code, DD-RSH-CAM's screened stand-in single point with band energies (36 atoms, 12 k-points, bands at 3 k-points): 7.6 min on 16 vCPUs (Intel Xeon).", "Our DFT code, r²SCAN single point (36 atoms, 24 k-points): 10 s on 16 vCPUs (AMD EPYC).", "Our DFT code, HSE06 single point with band energies (36 atoms, 12 k-points, bands at 3 k-points): 4.8 min on 16 vCPUs (AMD EPYC).", "Our DFT code, r²SCAN single point with band energies (36 atoms, 48 k-points, bands at 4 k-points): 17 s on 16 vCPUs (AMD EPYC).", "Our DFT code, r²SCAN DFPT Γ-point phonons, permittivity and Born charges with their ground state (36 atoms, 24 k-points, further k-points of its own for the field's response): 2.1 min on 16 vCPUs (AMD EPYC).", "pydefect, finite-size charge corrections, 44 runs: 2 to 6 s each on 4 vCPUs, summing to 2.1 min.", "Its runs, timed or not, include those on the perfect crystal, and the semilocal search for the defect's structures."]}}